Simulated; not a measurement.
{"formula": "YMg2Pd", "space_group": "Cmcm", "property": "orbital make-up of the electronic states", "method": {"name": "r²SCAN, with Löwdin's projections of the states", "program": "our DFT code", "known_error": "In our tests on 61 crystals, our DFT code and VASP agreed within 0.05 eV on a centre and 1 point on a share nine times in ten, but another choice of orbitals often changes a share by 10 to 60% of itself, and typically moves a centre by 0.1 eV, or by 0.3 for an early metal's d and 0.7 for a metal's p."}, "notes": ["Our DFT code projects the states on free atoms' orbitals, made orthogonal by Löwdin's method, and our own script averages over energy, so counts and shares are approximate.", "A shell's centre is the mean energy of the middle 80% of its filled states, over all its element's atoms, and its marks are the means around their 10% and 90% points. Its count includes its share of the bonds, so a formally empty shell has one too.", "Energies are from the Fermi level, and states are counted down to −12 eV, or −17 for Y 4d. A shell may have gaps between its marks, so its centre is a mean and needn't be a level. Weight in a distant band can pull a mark far out, and the centre too.", "Densities of states are of both spins, and are converged to about 5%, except beside narrow peaks and in dips. Those at the Fermi level are averaged over about 0.1 eV, so beside a steep edge they take in its tail.", "The d shell of Y is wide enough to take in part of the neighbours' states, so its weight in the filled states and at the Fermi level can be too high."], "caution": "Some of these results are doubtful; see the notes after them.", "structure": {"cell": {"a": 4.186, "b": 10.139, "c": 8.288}, "sites": [["Y", "4c", 0, 0.0593, 0.25], ["Mg", "8f", 0, 0.35, 0.0537], ["Pd", "4c", 0, 0.7687, 0.25]], "relaxed_in": "r²SCAN", "starting_structure": "a calculated one from the Open Quantum Materials Database"}, "values": {"filled_shells": {"Y 4d": {"electrons_per_atom": 2.4, "centre_eV": -1.77, "lower_mark_eV": -4.0, "upper_mark_eV": -0.2}, "Pd 4d": {"electrons_per_atom": 9.5, "centre_eV": -3.45, "lower_mark_eV": -4.0, "upper_mark_eV": -2.7}}, "states_at_the_fermi_level_per_eV_per_atom": 0.53, "mean_states_per_eV_per_atom_in_ranges_from_the_fermi_level": {"−1.5 to 0 eV": 0.49, "−0.3 to 0 eV": 0.53, "0 to 0.3 eV": 0.49, "0 to 1.5 eV": 0.58}, "shares_at_the_fermi_level_percent": {"Y 4d": 50, "Pd 4d": 5, "the rest": 45}, "states_at_the_fermi_level_per_eV_per_atom_of_its_element": {"Y 4d": 1.05, "Pd 4d": 0.11}}, "ground_state": {"method": "r²SCAN", "program": "our DFT code", "energy_above_hull_meV_per_atom": 0, "magnetic_order": "none"}, "notes_on_the_results": {"notes": ["Within 1.5 eV of the Fermi level the density of states, per eV and atom and averaged over about 0.1 eV, is highest (1.21) at the upper end of that range. Within 1.5 eV of the Fermi level it is lowest (0.34) at the lower end of that range.", "The rest of the states lies in shells that aren't named, such as most elements' outer s, or in no orbital, as between the atoms. At the Fermi level it is so large that the named shells are a poor description. Most metals' empty p shells aren't projected on, so their neighbours' counts and shares take in part of that weight."]}, "run_times": {"this_property": ["Our DFT code, r²SCAN single point with density of states (8 atoms, 405 k-points, 2,312-point k-mesh for the density of states): 20 s on 16 vCPUs (AMD EPYC)."]}}